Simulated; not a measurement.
{"material": "amorphous Hf₀.₈P₀.₂O₂.₁ on monolayer WSe₂", "family": "amorphous insulators on monolayer channels", "design": {"channel": "WSe2", "host": "Hf", "guest": "P", "share": 0.2, "nitrogen": 0}, "what": "one periodic stack of amorphous Hf₀.₈P₀.₂O₂.₁ and monolayer WSe₂, with two interfaces", "formula": "Hf32W12H8O88P8Se24", "method": "A stack is periodic, with one perfect trigonal prismatic sheet of 12 formula units between the two faces of a film of the insulator. The film was melted and quenched alone by the learned potential PET-MAD, with every mass set to 25 u, and four hydrogens on each face, which extra anions balance (two H₂O in an oxide). Restraints kept it within 21 Å, the anions apart, and each hydrogen on an anion near its face. That potential, with D3's dispersion, laid the sheet on the film and set the stack's height. Then r²SCAN+rVV10 relaxed its atoms for up to about eight steps at Γ, and r²SCAN at one other k-point lined up the sheet and the film's middle by the potentials at their atoms. The insulator's edges are medians over 6 cells of the glass alone, which PET-MAD quenched and r²SCAN relaxed. They are from PBE0 with 1/ε∞ of exact exchange, in one snapshot of PET-MAD's zero-point and 300 K vibrations. The sheet is cut from the 2H crystal, as r²SCAN+rVV10 relaxes that. Its edges are the free sheet's in HSE06, each moved as spin–orbit coupling moves r²SCAN's. The code is our DFT code, but for the crystal, the spin–orbit shifts and the glass's ε∞, which are VASP's.", "check_against_measurements": {"summary": "This method failed its check, against 20 barriers for holes by photoemission on MoS₂ and WS₂ of one or more layers. A change of insulator was 1.31 eV off (root mean square), where 0.5 was allowed and predicting no change gives 1.28. The values were 1.0 eV off, and the worst, one each of TiO₂ and ZnO, 2.5 eV. Three changes of channel on silica were 0.95 eV off, against 0.57. Six conduction edges by internal photoemission were from 0.4 eV too low to 1.4 eV too high. These figures are from before hydrogen was tethered to the anions in the melt. The channel's gap, which the barrier for electrons subtracts, is unchecked, as are the density, the permittivity and the bonds.", "properties": {}}, "caveats": ["The barriers rest on the dipoles of the film's faces, which the potential and the assumed amount of hydrogen set, and the standard errors leave that out. The potential feels no long-range field, and nothing keeps a film unpolarised. So a stack's barriers are for the film's middle, between faces whose own can differ by 2 eV. An insulator that is grown on a sheet may meet it quite differently, and its screening of the sheet's gap isn't included.", "A stack has a gap if r²SCAN gives it over 0.3 eV at its one k-point. The others are averaged in, and the mean is unsound if they are the majority.", "By our own rule, a cell is partly crystallised if its cations' strongest Bragg peak is over half a perfect crystal's. Glassy ones have 0.15 to 0.4 of it, and some lie between.", "The hybrid's gaps of these glasses can miss those of real films by about 2 eV either way. Silica's is 9.9 eV against a measured 8.9 (Afanas'ev and Stesmans, 2000).", "The quick quench leaves defects in some films, such as molecules of water, or silicon with under four anions."], "this_stack": {"electron_barrier_ev": 1.384, "hole_barrier_ev": 3.809, "r2scan_gap_at_one_k_point_ev": 2.277}, "mean_of_all_stacks": {"electron_barrier_ev": 1.611, "hole_barrier_ev": 3.583, "percent_with_a_gap": 100.0}, "partly_crystallised": false, "strongest_bragg_peak_of_the_cations": 0.191, "closest_pair_across_without_hydrogen": {"atoms": "Se–O", "angstrom": 3.07}, "hydrogens_on_no_anion": 0, "oxygens_with_two_or_more_hydrogens": 2, "quench_ps": 13.8, "structure_from_learned_potential": {"lattice_angstrom": [[11.424, 0.0, 0.0], [-5.712, 9.894, 0.0], [0.0, 0.0, 26.451]], "sites_fractional": [["W", 0.1509, 0.6588, 0.0546], ["Se", 0.8185, 0.3262, 0.9918], ["Se", 0.8177, 0.3252, 0.1175], ["W", 0.3178, 0.992, 0.0546], ["Se", 0.9841, 0.6587, 0.992], ["Se", 0.9848, 0.6586, 0.1179], ["W", 0.1514, 0.159, 0.0547], ["Se", 0.8172, 0.8234, 0.9924], ["Se", 0.8179, 0.8257, 0.1177], ["W", 0.3172, 0.4917, 0.0546], ["Se", 0.9852, 0.1595, 0.9921], ["Se", 0.9839, 0.1584, 0.1173], ["W", 0.484, 0.8256, 0.0537], ["Se", 0.1513, 0.4921, 0.9918], ["Se", 0.1513, 0.4924, 0.1174], ["W", 0.4844, 0.3251, 0.0549], ["Se", 0.1505, 0.9917, 0.9919], ["Se", 0.1514, 0.9925, 0.1175], ["W", 0.6514, 0.6582, 0.0552], ["Se", 0.318, 0.3251, 0.9918], ["Se", 0.3175, 0.3256, 0.1174], ["W", 0.8184, 0.9917, 0.0542], ["Se", 0.485, 0.6578, 0.9917], ["Se", 0.4836, 0.6596, 0.1168], ["W", 0.6514, 0.159, 0.0543], ["Se", 0.3169, 0.8253, 0.9914], ["Se", 0.3185, 0.8254, 0.1172], ["W", 0.8178, 0.4922, 0.055], ["Se", 0.4844, 0.1588, 0.9918], ["Se", 0.485, 0.1584, 0.1175], ["W", 0.9844, 0.8249, 0.055], ["Se", 0.6512, 0.4919, 0.9922], ["Se", 0.6508, 0.4918, 0.1181], ["W", 0.9848, 0.326, 0.0548], ["Se", 0.6522, 0.9924, 0.9911], ["Se", 0.6507, 0.9911, 0.1159], ["Hf", 0.1548, 0.2731, 0.5515], ["O", 0.3057, 0.8505, 0.7011], ["O", 0.0641, 0.0624, 0.5547], ["Hf", 0.2326, 0.8112, 0.5355], ["O", 0.5322, 0.0358, 0.7272], ["Hf", 0.1267, 0.3183, 0.6968], ["O", 0.687, 0.827, 0.5184], ["O", 0.9601, 0.6693, 0.3733], ["O", 0.4216, 0.9624, 0.5525], ["O", 0.0458, 0.1078, 0.704], ["P", 0.1356, 0.3073, 0.8305], ["O", 0.6091, 0.7561, 0.3128], ["O", 0.8198, 0.557, 0.482], ["Hf", 0.771, 0.7789, 0.2712], ["Hf", 0.3552, 0.2222, 0.6668], ["O", 0.8158, 0.6592, 0.8036], ["O", 0.7264, 0.605, 0.3158], ["O", 0.9162, 0.9033, 0.3282], ["O", 0.9425, 0.817, 0.6493], ["O", 0.7494, 0.1864, 0.792], ["O", 0.3289, 0.3794, 0.692], ["Hf", 0.4461, 0.5916, 0.709], ["O", 0.2574, 0.7321, 0.4663], ["Hf", 0.4728, 0.6675, 0.2497], ["O", 0.1546, 0.2631, 0.3948], ["Hf", 0.8814, 0.2644, 0.2712], ["Hf", 0.7339, 0.6764, 0.4854], ["Hf", 0.5557, 0.578, 0.3596], ["Hf", 0.7611, 0.6398, 0.6373], ["O", 0.4959, 0.7995, 0.7069], ["O", 0.0789, 0.8964, 0.7388], ["Hf", 0.8957, 0.5896, 0.3063], ["O", 0.8123, 0.9453, 0.6027], ["O", 0.2652, 0.5542, 0.7385], ["Hf", 0.1251, 0.835, 0.6727], ["O", 0.3268, 0.4978, 0.2152], ["Hf", 0.9168, 0.4553, 0.6993], ["Hf", 0.3168, 0.3915, 0.4389], ["O", 0.0428, 0.3304, 0.2321], ["O", 0.5563, 0.8838, 0.2296], ["O", 0.6167, 0.7088, 0.6053], ["O", 0.6539, 0.1457, 0.5821], ["O", 0.3338, 0.3138, 0.5926], ["P", 0.7318, 0.8184, 0.5713], ["O", 0.0226, 0.6598, 0.7168], ["Hf", 0.6487, 0.5206, 0.7705], ["O", 0.1738, 0.7535, 0.6118], ["O", 0.5513, 0.9181, 0.4076], ["O", 0.7544, 0.2769, 0.6755], ["P", 0.6891, 0.9994, 0.2467], ["Hf", 0.4617, 0.5047, 0.5728], ["O", 0.9246, 0.9712, 0.8926], ["Hf", 0.1647, 0.5313, 0.4996], ["Hf", 0.1041, 0.0263, 0.4805], ["Hf", 0.987, 0.2809, 0.4263], ["Hf", 0.0122, 0.0248, 0.63], ["O", 0.3015, 0.458, 0.5145], ["O", 0.4381, 0.6138, 0.4119], ["O", 0.1836, 0.1956, 0.2884], ["O", 0.6103, 0.4676, 0.6014], ["O", 0.9547, 0.2967, 0.739], ["O", 0.7872, 0.4416, 0.7519], ["O", 0.926, 0.8437, 0.4686], ["O", 0.1081, 0.4326, 0.5682], ["O", 0.4612, 0.1478, 0.6147], ["Hf", 0.3811, 0.7489, 0.4109], ["Hf", 0.0074, 0.7378, 0.788], ["O", 0.1405, 0.1923, 0.8559], ["P", 0.886, 0.1985, 0.7853], ["O", 0.9544, 0.2098, 0.3289], ["P", 0.8965, 0.4999, 0.5102], ["O", 0.2683, 0.7358, 0.3522], ["O", 0.8136, 0.7401, 0.5629], ["Hf", 0.6775, 0.3276, 0.6161], ["Hf", 0.0488, 0.1023, 0.3504], ["P", 0.2101, 0.6583, 0.3021], ["O", 0.0951, 0.6788, 0.2841], ["O", 0.5556, 0.3274, 0.7904], ["O", 0.3695, 0.5728, 0.6313], ["O", 0.7427, 0.1345, 0.218], ["O", 0.1572, 0.5064, 0.3116], ["O", 0.8408, 0.4029, 0.2918], ["O", 0.8378, 0.5182, 0.6434], ["O", 0.0726, 0.921, 0.828], ["O", 0.1166, 0.6596, 0.8153], ["O", 0.2496, 0.2242, 0.4847], ["O", 0.8044, 0.9657, 0.2463], ["P", 0.4574, 0.9075, 0.6967], ["P", 0.5078, 0.0499, 0.5952], ["O", 0.174, 0.4674, 0.4305], ["O", 0.9865, 0.2904, 0.8313], ["O", 0.5534, 0.537, 0.507], ["O", 0.0811, 0.2306, 0.6256], ["O", 0.0364, 0.6203, 0.5291], ["O", 0.8989, 0.074, 0.7854], ["O", 0.3214, 0.7163, 0.2629], ["Hf", 0.2157, 0.391, 0.2699], ["O", 0.0791, 0.4564, 0.6669], ["O", 0.2002, 0.9392, 0.4995], ["O", 0.4238, 0.7788, 0.8256], ["O", 0.6462, 0.6031, 0.6986], ["O", 0.81, 0.4083, 0.5528], ["O", 0.9105, 0.72, 0.2466], ["Hf", 0.7281, 0.0454, 0.3781], ["O", 0.4617, 0.4034, 0.3954], ["O", 0.2243, 0.4517, 0.8494], ["O", 0.1006, 0.9976, 0.4007], ["O", 0.8961, 0.0579, 0.4069], ["Hf", 0.2606, 0.618, 0.8069], ["O", 0.718, 0.6977, 0.4105], ["O", 0.2928, 0.1462, 0.7364], ["O", 0.1929, 0.0276, 0.6434], ["O", 0.9523, 0.4307, 0.4744], ["Hf", 0.1202, 0.076, 0.7707], ["O", 0.1676, 0.2918, 0.7746], ["O", 0.2285, 0.0007, 0.2445], ["O", 0.3013, 0.6775, 0.5497], ["O", 0.6365, 0.6831, 0.2187], ["O", 0.6877, 0.0522, 0.3023], ["O", 0.5028, 0.5686, 0.7771], ["O", 0.4057, 0.5158, 0.3056], ["O", 0.5503, 0.3065, 0.6862], ["O", 0.4965, 0.9461, 0.6379], ["O", 0.7914, 0.2189, 0.4065], ["Hf", 0.6296, 0.2448, 0.7452], ["Hf", 0.2102, 0.5886, 0.6147], ["Hf", 0.9232, 0.8104, 0.3932], ["O", 0.0228, 0.2409, 0.493], ["H", 0.0021, 0.7768, 0.2351], ["H", 0.217, 0.1423, 0.2709], ["H", 0.2554, 0.0126, 0.2093], ["H", 0.2724, 0.9561, 0.2598], ["H", 0.8584, 0.9568, 0.8671], ["H", 0.9966, 0.0641, 0.8868], ["H", 0.517, 0.8151, 0.8168], ["H", 0.0257, 0.9259, 0.8585]]}, "structure_after_r2scan": {"lattice_angstrom": [[11.424, 0.0, 0.0], [-5.712, 9.894, 0.0], [0.0, 0.0, 26.451]], "sites_fractional": [["W", 0.1137, 0.6598, 0.0487], ["Se", 0.781, 0.3274, 0.9855], ["Se", 0.7803, 0.3265, 0.1119], ["W", 0.2806, 0.9932, 0.0484], ["Se", 0.9467, 0.6598, 0.9856], ["Se", 0.9471, 0.6598, 0.112], ["W", 0.114, 0.1604, 0.0485], ["Se", 0.7785, 0.8241, 0.986], ["Se", 0.7808, 0.8276, 0.1121], ["W", 0.2802, 0.4932, 0.0493], ["Se", 0.9474, 0.1609, 0.9856], ["Se", 0.9468, 0.1596, 0.1117], ["W", 0.4471, 0.8272, 0.0482], ["Se", 0.1144, 0.4935, 0.9857], ["Se", 0.1137, 0.4935, 0.1124], ["W", 0.4467, 0.3265, 0.0488], ["Se", 0.1133, 0.9929, 0.9856], ["Se", 0.1139, 0.9934, 0.1116], ["W", 0.6137, 0.6596, 0.0495], ["Se", 0.2806, 0.3274, 0.9856], ["Se", 0.2798, 0.3257, 0.112], ["W", 0.7804, 0.993, 0.0483], ["Se", 0.4471, 0.6592, 0.9859], ["Se", 0.4474, 0.6618, 0.1119], ["W", 0.614, 0.1602, 0.0483], ["Se", 0.2798, 0.8262, 0.9852], ["Se", 0.2807, 0.8267, 0.1117], ["W", 0.7801, 0.4932, 0.0489], ["Se", 0.447, 0.1603, 0.9853], ["Se", 0.4473, 0.1596, 0.1117], ["W", 0.9464, 0.8261, 0.0488], ["Se", 0.6134, 0.4935, 0.9859], ["Se", 0.6133, 0.4926, 0.1124], ["W", 0.9475, 0.3273, 0.0489], ["Se", 0.614, 0.9935, 0.9848], ["Se", 0.6135, 0.9933, 0.1108], ["Hf", 0.1656, 0.2736, 0.5533], ["O", 0.3207, 0.8527, 0.7015], ["O", 0.0775, 0.0623, 0.5572], ["Hf", 0.2479, 0.8134, 0.5376], ["O", 0.5454, 0.0391, 0.729], ["Hf", 0.1346, 0.317, 0.6987], ["O", 0.7015, 0.8298, 0.5204], ["O", 0.9698, 0.6682, 0.3734], ["O", 0.4361, 0.9651, 0.5553], ["O", 0.0582, 0.107, 0.707], ["P", 0.1466, 0.3049, 0.832], ["O", 0.6178, 0.7516, 0.3128], ["O", 0.8322, 0.5596, 0.4845], ["Hf", 0.7809, 0.7768, 0.2715], ["Hf", 0.367, 0.2256, 0.6697], ["O", 0.8313, 0.6644, 0.8038], ["O", 0.7348, 0.6001, 0.3164], ["O", 0.9208, 0.9018, 0.3312], ["O", 0.9548, 0.8182, 0.653], ["O", 0.7606, 0.1932, 0.7955], ["O", 0.3371, 0.3808, 0.6945], ["Hf", 0.4562, 0.5931, 0.7129], ["O", 0.2768, 0.7344, 0.4691], ["Hf", 0.4834, 0.664, 0.2477], ["O", 0.161, 0.2653, 0.3948], ["Hf", 0.8864, 0.2561, 0.2689], ["Hf", 0.7446, 0.6782, 0.4866], ["Hf", 0.5653, 0.5752, 0.3589], ["Hf", 0.7722, 0.6422, 0.6399], ["O", 0.5114, 0.8029, 0.7096], ["O", 0.1042, 0.9022, 0.7421], ["Hf", 0.9056, 0.586, 0.3064], ["O", 0.8255, 0.9463, 0.6048], ["O", 0.279, 0.5605, 0.7433], ["Hf", 0.1381, 0.8364, 0.6751], ["O", 0.3356, 0.4956, 0.2142], ["Hf", 0.929, 0.4583, 0.7021], ["Hf", 0.3253, 0.3917, 0.4391], ["O", 0.0522, 0.3213, 0.2335], ["O", 0.5654, 0.877, 0.2268], ["O", 0.6292, 0.7113, 0.6071], ["O", 0.6677, 0.1507, 0.5842], ["O", 0.3456, 0.3163, 0.5946], ["P", 0.7454, 0.8197, 0.5732], ["O", 0.034, 0.6624, 0.7192], ["Hf", 0.6613, 0.5246, 0.7733], ["O", 0.1855, 0.7555, 0.6134], ["O", 0.5686, 0.9195, 0.4054], ["O", 0.7663, 0.2799, 0.6781], ["P", 0.6956, 0.9945, 0.2448], ["Hf", 0.4732, 0.5074, 0.575], ["O", 0.9055, 0.9596, 0.8849], ["Hf", 0.1783, 0.5339, 0.5018], ["Hf", 0.1142, 0.0246, 0.4825], ["Hf", 0.9949, 0.2794, 0.4302], ["Hf", 0.0248, 0.0256, 0.6326], ["O", 0.313, 0.4587, 0.516], ["O", 0.4477, 0.6134, 0.4118], ["O", 0.1902, 0.1895, 0.2896], ["O", 0.6214, 0.4699, 0.6037], ["O", 0.9637, 0.2976, 0.7413], ["O", 0.7987, 0.443, 0.7543], ["O", 0.9361, 0.844, 0.4703], ["O", 0.1236, 0.4361, 0.5712], ["O", 0.4738, 0.1468, 0.6192], ["Hf", 0.3979, 0.7531, 0.4119], ["Hf", 0.0236, 0.7422, 0.791], ["O", 0.1511, 0.1869, 0.8548], ["P", 0.8948, 0.2006, 0.7879], ["O", 0.9455, 0.1885, 0.3279], ["P", 0.9096, 0.5036, 0.5129], ["O", 0.2766, 0.7274, 0.3549], ["O", 0.8269, 0.7414, 0.5655], ["Hf", 0.6899, 0.3307, 0.6191], ["Hf", 0.0563, 0.1008, 0.3519], ["P", 0.2215, 0.652, 0.3041], ["O", 0.1061, 0.6718, 0.2861], ["O", 0.5676, 0.331, 0.793], ["O", 0.3833, 0.5755, 0.6346], ["O", 0.7495, 0.1284, 0.2153], ["O", 0.1708, 0.5, 0.3124], ["O", 0.8549, 0.4, 0.2912], ["O", 0.8483, 0.5207, 0.6466], ["O", 0.0777, 0.9217, 0.8305], ["O", 0.1296, 0.6606, 0.8181], ["O", 0.255, 0.2244, 0.4852], ["O", 0.8118, 0.9618, 0.2464], ["P", 0.473, 0.9103, 0.6987], ["P", 0.5227, 0.0525, 0.598], ["O", 0.1829, 0.4665, 0.4332], ["O", 0.9981, 0.2898, 0.8334], ["O", 0.5651, 0.5405, 0.5093], ["O", 0.0922, 0.2302, 0.6279], ["O", 0.0505, 0.624, 0.5309], ["O", 0.9014, 0.073, 0.787], ["O", 0.335, 0.7142, 0.266], ["Hf", 0.2284, 0.3872, 0.2686], ["O", 0.0924, 0.4594, 0.6699], ["O", 0.2129, 0.9397, 0.5013], ["O", 0.4356, 0.7825, 0.8288], ["O", 0.6562, 0.6036, 0.7009], ["O", 0.8239, 0.4141, 0.556], ["O", 0.9271, 0.7249, 0.25], ["Hf", 0.7457, 0.0523, 0.3757], ["O", 0.4693, 0.4017, 0.3961], ["O", 0.2359, 0.4477, 0.852], ["O", 0.1091, 0.9974, 0.4026], ["O", 0.9079, 0.0626, 0.4101], ["Hf", 0.2738, 0.6187, 0.8123], ["O", 0.7284, 0.6942, 0.4119], ["O", 0.3102, 0.1521, 0.7393], ["O", 0.2051, 0.0296, 0.6461], ["O", 0.9637, 0.4323, 0.4777], ["Hf", 0.1372, 0.0794, 0.7739], ["O", 0.1777, 0.2935, 0.7757], ["O", 0.1955, 0.9677, 0.2423], ["O", 0.3156, 0.6792, 0.5529], ["O", 0.6486, 0.6788, 0.2192], ["O", 0.6894, 0.0468, 0.2998], ["O", 0.5146, 0.5703, 0.7804], ["O", 0.4184, 0.5099, 0.3043], ["O", 0.5628, 0.312, 0.6885], ["O", 0.5154, 0.9492, 0.6401], ["O", 0.804, 0.2222, 0.4067], ["Hf", 0.6399, 0.2477, 0.7481], ["Hf", 0.2246, 0.5921, 0.6177], ["Hf", 0.9335, 0.8084, 0.3944], ["O", 0.0298, 0.2404, 0.4973], ["H", 0.02, 0.7897, 0.2407], ["H", 0.209, 0.1281, 0.2698], ["H", 0.2218, 0.9847, 0.207], ["H", 0.2517, 0.9344, 0.2565], ["H", 0.8734, 0.9799, 0.854], ["H", 0.9747, 0.0479, 0.8965], ["H", 0.531, 0.8202, 0.8242], ["H", 0.0204, 0.9254, 0.8579]]}, "definitions": "The barrier for holes is the channel's valence edge less the insulator's, and that for electrons is the insulator's conduction edge less the channel's. By our own rule, the glass's valence edge passes over one filled level for every 20 anions, which in oxides usually puts it 0.2 to 0.7 eV under the highest, and with nitrogen can put it further. Its conduction edge passes over up to as many empty levels that are spread over fewer than ten atoms.", "run_times": ["r²SCAN and HSE06 on the channel in our DFT code, 2 runs (3 to 12 atoms): 24 to 45 s each on 16 vCPUs (AMD EPYC, Intel Xeon).", "melt, quench and vibrations of the glass with PET-MAD, 6 runs (93 atoms): 1,009 to 1,897 s each on 4 vCPUs (AMD EPYC, Intel Xeon).", "r²SCAN relaxation of the glass in our DFT code, 6 runs (93 atoms): 113 to 845 s each on 16 vCPUs (AMD EPYC).", "levels of the glass in our DFT code, once with HSE06 and twice with dielectric-dependent PBE0, 6 runs (93 atoms): 370 to 1,429 s each on 16 vCPUs (AMD EPYC, Intel Xeon).", "melt and quench of the film with PET-MAD, 16 runs (136 atoms): 2,160 to 2,617 s each on 4 vCPUs (AMD EPYC).", "relaxation of the sheet on the film with PET-MAD and D3, 16 runs (172 atoms): 290 to 881 s each on 4 vCPUs (AMD EPYC, Intel Xeon).", "r²SCAN+rVV10 relaxation of the stack in our DFT code, 16 runs (172 atoms): 101 to 336 s each on 16 vCPUs (AMD EPYC, Intel Xeon)."]}